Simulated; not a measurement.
{"formula": "Ag2MoCl6", "space_group": "P-1", "property": "orbital make-up of the electronic states", "method": {"name": "r²SCAN+U+rVV10 (U = 2.7 eV on Mo), with Löwdin's projections of the states", "program": "our DFT code", "known_error": "In our tests on eleven compounds of Cr to Ni, VASP's U, which acts on other orbitals than our DFT code's, gave the d states 1 to 9 points more of the valence edge, in one made the lowest empty state another band's, and moved the d states' centre up by up to 0.4 eV and the anion's p down by up to 0.6 in the five where those were compared, while another choice of orbitals often changes a share by 10 to 60% of itself."}, "notes": ["Our DFT code projects the states on free atoms' orbitals, made orthogonal by Löwdin's method, and our own script averages over energy, so counts and shares are approximate.", "A shell's centre is the mean energy of the middle 80% of its filled states, over all its element's atoms, and its marks are the means around their 10% and 90% points. Its count includes its share of the bonds, so a formally empty shell has one too.", "Energies are from the valence-band top, and states are counted down to −12 eV, or −17 for Mo 4d and Cl 3p. A shell may have gaps between its marks, so its centre is a mean and needn't be a level. Weight in a distant band can pull a mark far out, and the centre too.", "The U lowers the filled states of the shell that it acts on and raises the empty ones, so these figures depend on its size.", "The shares of the highest filled and the lowest empty state are means over any states that are degenerate with them. Those within 0.3 eV can differ, since a flatter band nearby can outweigh that state.", "The rest of the states lies in shells that aren't named, such as most elements' outer s, or in no orbital, as between the atoms. Most metals' empty p shells aren't projected on, so their neighbours' counts and shares take in part of that weight.", "The remaining notes are on the crystal's structure and ground state.", "r²SCAN+U+rVV10 can choose the wrong magnetic order, or give one to a crystal that really has none.", "With a U, an order of the d orbitals can distort a crystal far more than it really does."], "caution": "The crystal's structure or ground state is in some doubt; see the notes after the results.", "structure": {"cell": {"a": 6.443, "b": 6.471, "c": 6.528, "alpha": 64.32, "beta": 64.7, "gamma": 61.52}, "sites": [["Ag", "2i", 0.2751, 0.2326, 0.2888], ["Mo", "1a", 0, 0, 0], ["Cl", "2i", 0.1018, 0.7683, 0.7472], ["Cl", "2i", 0.2764, 0.6588, 0.211], ["Cl", "2i", 0.3323, 0.152, 0.7316]], "relaxed_in": "r²SCAN+U+rVV10 (U = 2.7 eV on Mo)", "starting_structure": "a calculated one, made by putting other elements into a structure from the Materials Project or the Crystallography Open Database and relaxing it with the learned potential PET-OMat"}, "values": {"filled_shells": {"Ag 4d": {"electrons_per_atom": 9.9, "centre_eV": -1.86, "lower_mark_eV": -3.6, "upper_mark_eV": -0.7}, "Mo 4d": {"electrons_per_atom": 4.4, "centre_eV": null, "lower_mark_eV": null, "upper_mark_eV": -0.9}, "Cl 3p": {"electrons_per_atom": 5.4, "centre_eV": -2.9, "lower_mark_eV": -4.7, "upper_mark_eV": -0.9}}, "shares_within_0.3_eV_of_the_valence_band_top_percent": {"Cl 3p": 53, "Ag 4d": 27, "Mo 4d": 19, "the rest": 2}, "shares_within_0.3_eV_of_the_conduction_band_bottom_percent": {"Mo 4d": 61, "Cl 3p": 31, "Ag 4d": 4, "the rest": 4}, "shares_of_the_highest_filled_state_percent": {"Cl 3p": 51, "Ag 4d": 26, "Mo 4d": 21, "the rest": 2}, "shares_of_the_lowest_empty_state_percent": {"Mo 4d": 64, "Cl 3p": 28, "Ag 4d": 4, "the rest": 3}, "other_spins_edge_below_the_valence_band_top_eV": 0.3, "other_spins_edge_above_the_conduction_band_bottom_eV": 1.5, "top_and_bottom_have_opposite_spins": false}, "ground_state": {"method": "r²SCAN+U+rVV10", "program": "our DFT code", "energy_above_hull_meV_per_atom": 31, "magnetic_order": "ferromagnetic"}, "notes_on_the_results": {"notes": ["Part of Mo 4d lies far down, among the s bands, which pull its lower mark down to −8.3 eV, and can pull its centre too, which comes out at −3.75 eV, so neither is given as a value.", "The remaining notes are on the crystal's structure and ground state.", "The crystal's relaxation began in space group R-3 with 9 atoms in the primitive cell, and didn't keep that symmetry.", "Started from a learned potential's guess instead, DFT relaxes the crystal into another form, with space group R-3 and 23.24 Å³ per atom, which is 6 meV per atom lower, and which the energy above the hull doesn't count.", "The gap depends on the magnetic order: on the k-points of the final runs in r²SCAN+U+rVV10, an order with opposed spins at +1.7 meV per Mo has a gap about 0.3 eV wider than the given order's.", "The electrons with a U may settle in several states, and this is the lowest that a search found in this cell.", "The gap in r²SCAN+U+rVV10 may be too narrow, but a U on Mo or W can also open a gap in a crystal that is really a metal."]}, "run_times": {"this_property": ["Our DFT code, r²SCAN+U+rVV10 single point with density of states (18 atoms, 75 k-points, 600-point k-mesh for the density of states, spin-polarised): 4.4 min on 16 vCPUs (Intel Xeon)."]}}